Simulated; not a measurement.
{"series": "Ions by the loss of AsH3 from Ga(AsH3)X, in the gas", "what_changes": "the ligand X", "about": "These values are gathered from the members' own records, and the series may have further members that aren't given here. A pair of members is compared in the methods that have both. The methods disagree on it if two put it in opposite orders, each by more than any stated margin, and it's otherwise too close to tell if one is within that margin. Signs are counted likewise. A percentage is null where the mean size is within the margin. Agreement between methods doesn't show that they're right.", "quantities": [{"quantity": "the threshold at 0 K of dissociative ionisation, in eV", "methods_and_checks": ["A threshold is the least energy that an electron has to bring for the parts at rest, with no barrier or resonance calculated, and a negative one means that the step gives out energy. Single points in PySCF, in a triple-zeta basis with diffuse functions (quadruple zeta for CCSD(T)), on ωB97X-D3(BJ) structures, with a shared spin–orbit shift and, unless the value is vertical, zero-point energy. A member may never have been made. Each ion has the lowest form that any start reached. Other isomers weren't searched for, and may lie lower. The check that follows covers only the members that are marked as within it. On 16 measured thresholds of dissociative ionisation (of halomethanes, three hydrides and three carbonyls), ωB97M-V is off by a mean of 0.25 eV (2.1%), which passes the limit of 3% that was set beforehand, as do its trends."], "members": [{"member": "e⁻ + GaH(AsH3) → GaH⁺ + AsH3 + 2 e⁻ (X = H)", "ωB97M-V": 8.6, "PBE0-D3(BJ)": 8.61, "r²SCAN-D4": 8.59, "B2GP-PLYP-D3(BJ)": 8.58, "CCSD(T)": 8.63}, {"member": "e⁻ + GaMe(AsH3) → GaMe⁺ + AsH3 + 2 e⁻ (X = Me)", "ωB97M-V": 7.89, "PBE0-D3(BJ)": 7.85, "r²SCAN-D4": 7.83, "B2GP-PLYP-D3(BJ)": 7.9, "CCSD(T)": 7.95}, {"member": "e⁻ + GaCl(AsH3) → GaCl⁺ + AsH3 + 2 e⁻ (X = Cl)", "ωB97M-V": 10.02, "PBE0-D3(BJ)": 9.97, "r²SCAN-D4": 9.95, "B2GP-PLYP-D3(BJ)": 10.0, "CCSD(T)": 10.02}], "agreement": {"margin": 0.05, "all methods": {"on_each_member's_sign": {"agree": 3, "disagree": 0}, "on_each_pair's_order": {"agree": 3, "disagree": 0}}, "PBE0-D3(BJ) against ωB97M-V": {"on_each_member's_sign": {"agree": 3, "disagree": 0}, "on_each_pair's_order": {"agree": 3, "disagree": 0}, "mean_difference": -0.0267, "mean_absolute_difference_as_percent_of_the_mean_size": 0.4, "mean_absolute_difference_in_changes_between_members_as_percent_of_their_mean_size": 2.8}, "r²SCAN-D4 against ωB97M-V": {"on_each_member's_sign": {"agree": 3, "disagree": 0}, "on_each_pair's_order": {"agree": 3, "disagree": 0}, "mean_difference": -0.0467, "mean_absolute_difference_as_percent_of_the_mean_size": 0.5, "mean_absolute_difference_in_changes_between_members_as_percent_of_their_mean_size": 2.8}, "B2GP-PLYP-D3(BJ) against ωB97M-V": {"on_each_member's_sign": {"agree": 3, "disagree": 0}, "on_each_pair's_order": {"agree": 3, "disagree": 0}, "mean_difference": -0.01, "mean_absolute_difference_as_percent_of_the_mean_size": 0.2, "mean_absolute_difference_in_changes_between_members_as_percent_of_their_mean_size": 1.4}, "CCSD(T) against ωB97M-V": {"on_each_member's_sign": {"agree": 3, "disagree": 0}, "on_each_pair's_order": {"agree": 3, "disagree": 0}, "mean_difference": 0.03, "mean_absolute_difference_as_percent_of_the_mean_size": 0.3, "mean_absolute_difference_in_changes_between_members_as_percent_of_their_mean_size": 2.8}}}, {"quantity": "the threshold at 0 K of dissociative attachment, with the electron on what remains, in eV", "methods_and_checks": ["A threshold is the least energy that an electron has to bring for the parts at rest, with no barrier or resonance calculated, and a negative one means that the step gives out energy. Single points in PySCF, in a triple-zeta basis with diffuse functions (quadruple zeta for CCSD(T)), on ωB97X-D3(BJ) structures, with a shared spin–orbit shift and, unless the value is vertical, zero-point energy. A member may never have been made. Each ion has the lowest form that any start reached. Other isomers weren't searched for, and may lie lower. Thresholds of attachment aren't checked against measurements."], "members": [{"member": "e⁻ + GaH(AsH3) → GaH⁻ + AsH3 (X = H)", "ωB97M-V": 0.1, "PBE0-D3(BJ)": 0.05, "r²SCAN-D4": -0.06, "B2GP-PLYP-D3(BJ)": 0.16, "CCSD(T)": 0.03}, {"member": "e⁻ + GaCl(AsH3) → GaCl⁻ + AsH3 (X = Cl)", "ωB97M-V": -0.07, "PBE0-D3(BJ)": -0.12, "r²SCAN-D4": -0.21, "B2GP-PLYP-D3(BJ)": 0.0, "CCSD(T)": -0.11}], "agreement": {"margin": 0.05, "all methods": {"on_each_member's_sign": {"agree": 0, "disagree": 1, "too_close_to_tell": 1}, "on_each_pair's_order": {"agree": 1, "disagree": 0}}, "PBE0-D3(BJ) against ωB97M-V": {"on_each_member's_sign": {"agree": 1, "disagree": 0, "too_close_to_tell": 1}, "on_each_pair's_order": {"agree": 1, "disagree": 0}, "mean_difference": -0.05, "mean_absolute_difference_as_percent_of_the_mean_size": 58.8, "mean_absolute_difference_in_changes_between_members_as_percent_of_their_mean_size": 0.0}, "r²SCAN-D4 against ωB97M-V": {"on_each_member's_sign": {"agree": 1, "disagree": 1}, "on_each_pair's_order": {"agree": 1, "disagree": 0}, "mean_difference": -0.15, "mean_absolute_difference_as_percent_of_the_mean_size": 176.5, "mean_absolute_difference_in_changes_between_members_as_percent_of_their_mean_size": 11.8}, "B2GP-PLYP-D3(BJ) against ωB97M-V": {"on_each_member's_sign": {"agree": 1, "disagree": 0, "too_close_to_tell": 1}, "on_each_pair's_order": {"agree": 1, "disagree": 0}, "mean_difference": 0.065, "mean_absolute_difference_as_percent_of_the_mean_size": 76.5, "mean_absolute_difference_in_changes_between_members_as_percent_of_their_mean_size": 5.9}, "CCSD(T) against ωB97M-V": {"on_each_member's_sign": {"agree": 1, "disagree": 0, "too_close_to_tell": 1}, "on_each_pair's_order": {"agree": 1, "disagree": 0}, "mean_difference": -0.055, "mean_absolute_difference_as_percent_of_the_mean_size": 64.7, "mean_absolute_difference_in_changes_between_members_as_percent_of_their_mean_size": 17.6}}}]}